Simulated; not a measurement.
{"formula": "Ti3VGa2C2", "space_group": "P3m1", "property": "electric field gradients and quadrupole couplings", "method": {"name": "r²SCAN", "program": "dft", "known_error": "In our tests on 74 crystals, 83 quadrupole couplings of various elements lay typically 10% from the measured ones, and within 25% four times in five, though small ones can be far off."}, "notes": ["The gradients are for atoms at rest. Vzz is the tensor's principal value of largest size. A coupling is the size of eQVzz/h, for the isotope's tabulated quadrupole moment Q (Stone, IAEA, INDC(NDS)-0833, 2021). A site's number counts its element's sites in the structure's order."], "caution": "Some of these results are doubtful; see the notes after them.", "structure": {"cell": {"a": 3.027, "c": 13.21}, "sites": [["Ti", "1a", 0, 0, 0], ["Ti", "1a", 0, 0, 0.333], ["Ti", "1b", "1/3", "2/3", 0.5079], ["V", "1b", "1/3", "2/3", 0.8315], ["Ga", "1a", 0, 0, 0.6735], ["Ga", "1b", "1/3", "2/3", 0.1665], ["C", "1c", "2/3", "1/3", 0.42], ["C", "1c", "2/3", "1/3", 0.9117]], "relaxed_in": "r²SCAN", "starting_structure": "a calculated one from the Open Quantum Materials Database"}, "values": {"sites": {"Ti1": {"Vzz_1e21_V_per_m2": 2.18, "asymmetry": 0.0, "isotope": "49Ti", "quadrupole_coupling_size_MHz": 13.0, "highest_NQR_line_MHz": 2.79}, "Ti2": {"Vzz_1e21_V_per_m2": 2.27, "asymmetry": 0.0, "isotope": "49Ti", "quadrupole_coupling_size_MHz": 13.5, "highest_NQR_line_MHz": 2.9}, "Ti3": {"Vzz_1e21_V_per_m2": 2.54, "asymmetry": 0.0, "isotope": "49Ti", "quadrupole_coupling_size_MHz": 15.2, "highest_NQR_line_MHz": 3.25}, "V": {"Vzz_1e21_V_per_m2": -0.76, "asymmetry": 0.0, "isotope": "51V", "quadrupole_coupling_size_MHz": 0.95, "highest_NQR_line_MHz": 0.204}, "Ga1": {"Vzz_1e21_V_per_m2": -14.6, "asymmetry": 0.0, "Vzz_axis": "along c", "isotope": "69Ga", "quadrupole_coupling_size_MHz": 60.6, "highest_NQR_line_MHz": 30.3}, "Ga2": {"Vzz_1e21_V_per_m2": -15.3, "asymmetry": 0.0, "Vzz_axis": "along c", "isotope": "69Ga", "quadrupole_coupling_size_MHz": 63.4, "highest_NQR_line_MHz": 31.7}, "C1": {"Vzz_1e21_V_per_m2": 0.29, "asymmetry": 0.0}, "C2": {"Vzz_1e21_V_per_m2": 0.07, "asymmetry": 0.0}}}, "ground_state": {"method": "r²SCAN", "program": "dft", "energy_above_hull_meV_per_atom": 6, "magnetic_order": "none"}, "notes_on_the_results": {"notes": ["By Löwdin's projections, Ga1's p orbital along the axis of Vzz holds 1.06 electrons, and the two across it 0.66 each on average; Ga2's p orbital along the axis of Vzz holds 1.08 electrons, and the two across it 0.66 each on average. These counts move charge from anions to cations, so they compare only between sites with like neighbours, and to about 0.03 electron. In our tests such counts followed large changes of a gradient, but not always those of about 10%.", "At Ti1, Ti2, Ti3, V, C1 and C2, a coarser mesh of k-points may change the gradient by up to a quarter, or by 0.04 × 10²¹ V/m² where it is small."]}, "run_times": {"this_property": ["r²SCAN single point with electric field gradients (8 atoms, 4,500 k-points): 22 s on 16 vCPUs (AMD EPYC).", "r²SCAN single point with electric field gradients (8 atoms, 1,764 k-points): 67 s on 4 vCPUs (AMD EPYC).", "r²SCAN single point (8 atoms, 972 k-points): 25 s on 4 vCPUs (AMD EPYC).", "Together these used 12 vCPU-minutes."]}}